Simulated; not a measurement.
{"formula": "SrTi4(PO4)6", "space_group": "R-3", "property": "spin–orbit splittings at the band edges", "method": {"name": "r²SCAN with spin–orbit coupling", "program": "dft", "known_error": "In our tests on 11 semiconductors with no atom heavier than tellurium, r²SCAN's split-off energies were typically 5% under the measured ones (in Carrier and Wei, arXiv:cond-mat/0403409), while its gaps are usually too narrow, and its spin splittings have had only one test against measurement (Sakano et al., arXiv:1205.3005)."}, "notes": ["The bands, and so the gap, were made self-consistent with spin–orbit coupling, with no atom moved.", "The crystal has an inversion, which with time reversal keeps every level twofold, so no band's spins are split.", "Coordinates of k are in the reciprocal axes of the conventional cell.", "The remaining notes are on the crystal's structure and ground state.", "In a wide-gap oxide of Ti, V, Nb, Ta, Mo or W, the gap in r²SCAN is typically 0 to 15% below the measured edge of absorption, by our tests."], "values": {"r²SCAN_gap_without_the_coupling_eV": 3.37, "r²SCAN_gap_with_the_coupling_eV": 3.37, "valence_top_at": "zone-boundary point k = (0, 0.5, 1)", "conduction_bottom_at": "near k = (0.04, 0.1, 1.06)", "valence_spin_splitting_meV": 0, "valence_spin_splitting_coefficient_α_eV_Å": 0, "conduction_spin_splitting_meV": 0, "conduction_spin_splitting_coefficient_α_eV_Å": 0}, "structure": {"cell": {"a": 8.326, "c": 22.677}, "sites": [["Sr", "3a", 0, 0, 0], ["Ti", "6c", 0, 0, 0.1492], ["Ti", "6c", 0, 0, 0.3547], ["P", "18f", 0.0029, 0.2856, 0.7482], ["O", "18f", 0.0138, 0.1886, 0.0908], ["O", "18f", 0.0144, 0.8188, 0.1942], ["O", "18f", 0.0711, 0.2177, 0.4003], ["O", "18f", 0.0764, 0.2186, 0.6976]], "relaxed_in": "r²SCAN", "starting_structure": "a calculated one from the Materials Project"}, "ground_state": {"method": "r²SCAN", "program": "dft", "energy_above_hull_meV_per_atom": 0, "magnetic_order": "none"}, "notes_on_the_results": {"notes": ["Without the coupling, neither edge is a threefold level that lies clear of the other bands, so no split-off energy is given."]}, "run_times": {"this_property": ["r²SCAN+SOC single point with band energies (35 atoms, 25 k-points, with a search for the band edges): 12 min on 16 vCPUs (AMD EPYC)."]}}